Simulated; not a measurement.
{"formula": "PdRh5Te8", "space_group": "F-43m", "property": "optical response and colour of a metal", "method": {"name": "r²SCAN", "program": "dft", "known_error": "In our tests on 21 metals, its reflectance near 633 nm missed the measured one by 4 percentage points in the median, but by 19 to 28 in copper, TiN and AuAl₂, and in an earlier test by 38 in VN."}, "notes": ["The spectrum is that of independent particles, without local fields or spin–orbit coupling. The free electrons' damping isn't calculated, but taken as 0.1 eV. The transitions between bands are smeared by 0.1 eV, and their lifetimes, which would smooth peaks and dips, are left out.", "A reflectance is a flat surface's at normal incidence, and the colour is that of its mirror reflection in daylight. They and ε are means over polarisations. The film is free-standing and has that mean ε, and the sunlight is AM1.5G. The sphere is far smaller than the wavelength, and a value for a range is a mean over photon energy. The dip is the lowest clear local minimum from 390 to 750 nm, and its place is only rough.", "The lowest plasmon is taken as the first energy at which ε₁ rises through zero with an ε₂ under 2, or under 5 if that zero is sharp. The strongest peak of energy loss can lie far higher. Over 8 eV ε₁ often grazes zero, so the plasmon can be many eV wide, and another zero could have counted. Its energy hasn't been tested against measurement."], "values": {"unscreened_plasma_energy_of_free_electrons_eV": 2.34, "lowest_plasmon_eV": 17.77, "interband_onset_eV": null, "reflectance_percent": {"450 nm": 47, "550 nm": 50, "633 nm": 47, "650 nm": 47}, "permittivity_at_633_nm": {"ε1": 5.2, "ε2": 17}, "dip_in_reflectance": {"wavelength_nm": 470, "reflectance_percent": 46}, "interband_ε2": {"0.5 eV": 68, "0.75 eV": 33, "1 eV": 17, "1.25 eV": 16, "1.5 eV": 18, "2 eV": 17, "3 eV": 14, "5 eV": 4.3}, "colour_CIELAB": {"L*": 76, "a*": -1, "b*": 2, "C*": 2}, "sunlight_absorbed_by_an_opaque_piece_percent": 48, "daylight_through_a_10_nm_film_percent": 26, "absorption_of_a_small_sphere_in_water_um2_per_um3": {"400 to 700 nm": 15, "700 to 1350 nm": 6.7}, "mean_interband_ε2_from_800_to_2500_nm": 26}, "structure": {"cell": {"a": 11.028}, "sites": [["Pd", "4a", 0, 0, 0], ["Rh", "4c", 0.25, 0.25, 0.25], ["Rh", "16e", 0.6253, 0.6253, 0.6253], ["Te", "16e", 0.3832, 0.3832, 0.3832], ["Te", "16e", 0.864, 0.864, 0.864]], "relaxed_in": "r²SCAN", "starting_structure": "a calculated one from the Alexandria database"}, "ground_state": {"method": "r²SCAN", "program": "dft", "energy_above_hull_meV_per_atom": 0, "magnetic_order": "none"}, "notes_on_the_results": {"notes": ["The mean ε₁ first rises through zero at 1.07 eV, but with an ε₂ of 17 that is too damped to count as a plasmon. The lowest zero that is sharp, or has little loss, is the plasmon at 17.77 eV.", "Up to 8 eV, the mean ε₂ of the transitions between bands has a local peak of 7.8 at 5.6 eV. It is already over 1 at 0.3 eV, the lowest energy that is looked at, so no onset is given. A clear window, in which it stays under 1 just above the plasmon, is looked for only where the plasmon lies under 5 eV.", "Between 0.5 and 5 eV, a small sphere of it in water absorbs with its most prominent peak at 4.68 eV, where its cross-section for each volume is 78 μm² per μm³ and ε is −0.62 + 4.6i. The sphere's plasmon needs ε₁ near −3.5 and a small ε₂."]}, "run_times": {"this_property": ["r²SCAN single point with independent-particle optics (14 atoms, 6×6×6 k-mesh, 240 bands, k·p interpolation between the k-points): 1.8 min on 4 vCPUs (AMD EPYC)."]}}